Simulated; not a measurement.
{"formula": "NbFeAl", "space_group": "Amm2", "property": "relaxed structure and formation energy", "method": {"name": "r²SCAN", "program": "dft", "known_error": "On magnetic metals in our tests, it missed measured formation enthalpies by 0.08 eV per atom and volumes by 2% on average. Its competing phases and elements may have used any of our builds. Put on one zero, their energies agreed within 0.13 meV per atom in nine of ten, but about one magnetic run in fifty ended in another state."}, "notes": ["A learned potential took the relaxation's first steps, and DFT finished it. No distortion of lower symmetry was looked for, except any that an order of spins or orbitals brings, so the crystal may be unstable against one.", "The hull is built from a list of measured and predicted phases of these elements, in the same method. Most of those were relaxed by a learned potential and then loosely by DFT, which in a few left the potential's cell as it was.", "In our tests the cohesive energies of 22 transition metals missed by 0.4 eV per atom on average, and a compound carries its elements' errors in proportion.", "The states at the Fermi level are averaged over about 0.1 eV.", "A label such as Nb1 counts that element's sites, in the structure's order.", "The formation energy is relative to bcc Nb, ferromagnetic bcc Fe and fcc Al.", "Our list of phases has no other structure of this formula, so none was compared.", "The relaxed crystal is itself among the listed phases, one from the Materials Project.", "r²SCAN puts the magnetic metals Cr, Fe and Co too low in energy beside many of their compounds, so one that has been made can seem unstable, most of all where that element is among its competing phases. In our tests, the formation energies of CoSb, Co₂P, Zr₂Co, HfCo₂, FeGe, FeSi and Cr₃Si lay about 0.1 to 0.2 eV per atom above measured ones, but those of Pt's alloys with Cr or Fe (CrPt₃, FePt, FePt₃ and Fe₃Pt) lay about as far below.", "r²SCAN can give a metal moments that are too large, or that the real one lacks, and can choose the wrong order."], "values": {"formation_energy_eV_per_atom": -0.302, "energy_above_hull_meV_per_atom": 3, "cohesive_energy_eV_per_atom": 5.2, "band_gap_eV": 0.0, "states_at_fermi_level_per_eV_per_atom": 0.57, "unenhanced_sommerfeld_coefficient_mJ_per_K2_per_mol_of_atoms": 1.34, "density_g_per_cm3": 6.7, "volume_Å3_per_atom": 14.52, "magnetic_order": "ferrimagnetic", "kind_of_order_is_decided_in_this_method": true, "net_moment_μB_per_formula_unit": 0.97, "dimensions_of_bonding": 3, "is_polar": true, "nearest_neighbours_Å": {"Fe–Fe": 2.39, "Fe–Al": 2.43, "Nb–Al": 2.85, "Nb–Fe": 2.87}, "neighbours": {"Nb1": "5 Al (1 at 2.85 and 4 at 2.93 Å), 7 Fe (2 at 2.89, 4 at 2.91 and 1 at 2.96 Å) and 4 Nb (1 at 3.01, 1 at 3.02 and 2 at 3.05 Å)", "Nb2": "5 Fe (2 at 2.87, 1 at 2.89 and 2 at 2.94 Å), 7 Al at 2.89 to 2.96 Å and 4 Nb (1 at 3.01, 2 at 3.05 and 1 at 3.13 Å)", "Fe1 and Fe3": "4 Fe at 2.39 to 2.59 Å, 2 Al at 2.47 to 2.49 Å and 6 Nb at 2.87 to 2.91 Å [icosahedron]", "Fe2": "6 Al (2 at 2.43, 2 at 2.51 and 2 at 2.52 Å) and 6 Nb (4 at 2.94 and 2 at 2.96 Å) [icosahedron]", "Al1": "4 Fe (2 at 2.47, 1 at 2.49 and 1 at 2.51 Å), 2 Al at 2.60 Å and 6 Nb at 2.85 to 2.96 Å [icosahedron]", "Al2": "2 Fe at 2.43 and 2.52 Å, 4 Al (1 at 2.43, 1 at 2.55 and 2 at 2.60 Å) and 6 Nb (2 at 2.91, 2 at 2.93 and 2 at 2.95 Å) [icosahedron]"}, "lowest_mixture_of_other_formulas": [{"formula": "Nb2FeAl3", "space_group": "P6_3/mmc", "share_of_atoms": 0.5, "formation_energy_eV_per_atom": -0.408, "structure_is_from": "Alexandria"}, {"formula": "Nb2Fe3Al", "space_group": "P6_3/mmc", "share_of_atoms": 0.5, "formation_energy_eV_per_atom": -0.202, "structure_is_from": "Alexandria"}], "energy_above_that_mixture_meV_per_atom": 3}, "structure": {"cell": {"a": 8.182, "b": 4.982, "c": 8.55}, "sites": [["Nb", "4c", 0.1846, 0, 0], ["Nb", "4c", 0.3086, 0, 0.3312], ["Fe", "2a", 0, 0, 0.4962], ["Fe", "2b", 0.5, 0, 0.8306], ["Fe", "4d", 0, 0.2401, 0.2546], ["Al", "4c", 0.2423, 0, 0.6717], ["Al", "4e", 0.5, 0.244, 0.0761]], "relaxed_in": "r²SCAN", "before_relaxation": {"source": "a calculated one from the Materials Project", "space_group": "Amm2", "cell": {"a": 8.16, "b": 4.993, "c": 8.513}, "sites": [["Nb", "4c", 0.1806, 0, 0], ["Nb", "4c", 0.304, 0, 0.3315], ["Fe", "2a", 0, 0, 0.4963], ["Fe", "2b", 0.5, 0, 0.8308], ["Fe", "4d", 0, 0.2402, 0.254], ["Al", "4c", 0.2417, 0, 0.6733], ["Al", "4e", 0.5, 0.2435, 0.0764]]}}, "run_times": {"relaxation_and_ground_state": ["The learned potential PET-OMat, first guess at the structure, which DFT may not use (12 atoms): 8 s on 4 vCPUs (Intel Xeon).", "r²SCAN single point, 11 runs (12 atoms): from 17 s (180 k-points, light settings) to 2.8 min (480 k-points, spin-polarised) on 4 vCPUs (Intel Xeon), summing to 9.1 min.", "r²SCAN single point, 14 runs (spin-polarised): from 17 s (24 atoms, 90 k-points, light settings) to 2.2 min (24 atoms, 96 k-points, light settings) on 16 vCPUs (Intel Xeon), summing to 9.2 min.", "r²SCAN relaxation (12 atoms, 256 k-points, spin-polarised, 5 steps): 82 s on 4 vCPUs (Intel Xeon 6975P-C).", "r²SCAN relaxation, 2 runs (12 atoms, 256 k-points, spin-polarised): 29 s (5 steps) and 54 s (6 steps) on 16 vCPUs (Intel Xeon).", "r²SCAN single point (12 atoms, 180 k-points, spin-polarised, light settings): 9.3 min on 4 vCPUs (Intel Xeon).", "r²SCAN single point with band energies (12 atoms, 480 k-points, bands at 219 k-points, spin-polarised): 48 s on 16 vCPUs (Intel Xeon).", "Together these used 4.4 vCPU-hours."]}}